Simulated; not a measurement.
{"film": "Cu", "face": "Cu(111)", "precursor": "Cu(hfac)2", "co_reactants": ["HCHO"], "abbreviations": {"Hhfac": "hexafluoroacetylacetone (enol), C5H2O2F6", "hfac": "hexafluoroacetylacetonate, C5HO2F6"}, "about": "A calculated cycle of thermal atomic layer deposition (ALD), in growth on one face of the film itself, so it says nothing of nucleation on another material. Its values are calculated, and use a measurement only where they say so. The precursor and the process may never have been tried, and volatility wasn't calculated. * marks an adsorbed species, (g) a gas and (s) a solid. Formulas show which atoms are joined, and no multiple bonds.", "caveat": "In rev-vdW-DF2's tests of this slab with Cl, CO and an adatom, a finer k-mesh than the energies' moved an energy of adsorption by up to 0.02 eV (1.4%), a wider cell (where the site was the same) by 0.03 eV (2.2%), and more held layers by 0.04 eV (3.0%), where the percentages are of those energies' mean size.", "series": ["Thermal ALD on Cu(111) with HCHO, in which the metal's precursor changes", "Thermal ALD on Cu(111) from Cu(hfac)2, in which the co-reactant changes", "Thermal ALD from Cu(hfac)2 and HCHO, in which the film or its face changes"], "conditions": "Cu(hfac)2 at 10 Pa for 2 s, then HCHO at 100 Pa for 10 s, each followed by 5 s in vacuum.", "method": {"slab": "The slab was cut from the crystal at rev-vdW-DF2's lattice (a = 3.608 Å), and is 6.2 Å thick, with its lowest 50% of atoms held.", "dft": "Plane-wave PAW DFT in our DFT code. Each adsorbed fragment and each step was calculated alone on a slab about 11 to 14 Å wide. Learned potentials proposed poses and paths, and rev-vdW-DF2 gave the structures and the adsorbates' harmonic vibrations. r²SCAN+rVV10, optB88-vdW and RPBE are single points on those. optB88-vdW is close kin to rev-vdW-DF2, so their agreement shows little. RPBE has no dispersion, and can leave a molecule unbound on those structures, which acts as a false barrier to its landing, so its kinetics means little for bulky precursors.", "network": "The steps were listed by rule: the loss of each ligand, the scissions of small fragments, chosen transfers of H and of ligands, and the ways to volatile products. A step outside that list may be faster. A metal complex or silane that any of our cycles doses is taken only in the pose in which it lands, even where a step makes it on the face. Some have a form that is lower by 0.2 to about 2 eV, so such a step can be far too slow. A larger ligand breaks down only by the one or two routes that a rough search with the learned potential PET-MAD found easiest, and takes H in one order. That choice matters: for one Ru precursor, adding other cycles' carbon fragments cut the growth 7 to 600 times, and the precursor's own deposition thousands of times.", "rates": "Harmonic transition-state theory, on the adsorbates' own modes less a saddle's lowest, with those under 50 cm⁻¹ raised to that, and ideal gases with their full entropy. There's no tunnelling, and equivalent paths count once. Diffusion and a molecule's landing in its adsorbed state are assumed to have no barrier. An atom joins or leaves a solid, with no barrier, as a bare adatom. On a flat face a lone one usually lies well above the solid, so the last ligand may leave more easily at a real step or island. A metal atom can also do so with one of the face's O, as at a kink, and in a further run with one halogen. Either can give etching, which may or may not be real. Where DFT's layers of a compound film's own elements, or of Al or Zn, gather into islands, atoms also pass straight between those and the solids, which can speed etching as well as growth, though a step's values are a lone adatom's. Other atoms first have to leave theirs.", "simulation": "Our own mean-field rate equations, with 15 sites a nm² and nothing fitted to measurements, ran from the clean face for up to 100 cycles. Residues can go on building up for thousands, so even a growth that isn't marked as still changing may later fall, or stop. By-products never return, one with a metal, Si or B but no C or H leaves no faster than its vapour pressure in that functional allows (where it isn't also a reactant, and the calculated solids and 100 Pa of O2 can make it up; RPBE's is often many powers of ten above the others', and can give false etching), and the face keeps its structure. In a cycle, residues stay on top and block the face, and a solid that their chemical potentials favour is only noted. The precursor was also run by itself, on the steps that all its cycles on this face share, and once more with its metal's carbides, nitrides, oxides and phosphides free to grow and one atomic layer of the film within reach. Any carbon of its own can also become graphite, with no barrier, in a third such run, and in no other. In those three its own O, and its N except on a nitride, are crowded as its other fragments are. No other solid has a surface of its own, so the model can miss the growth of an oxide that ends a real window. The cycles ended sooner only where they repeated exactly, or were very slow to integrate. Any others are marked as still changing if their deposit varied by over 5% plus 0.005 atoms a nm² in the last 30, unless they swing. A swing's mean can depend on the time steps. Bare foreign adatoms that are under 1e-20 a site name no solid, unless the face also holds islands of them, or bare carbon chains.", "crowding": "A fragment's binding weakens as in DFT's layers of it, or of one with the same two or more atoms other than H, and steeply beyond the densest, which a small cell can make too sharp for a large ligand. Any other, and NH3, is raised by the layer's spreading pressure times its van der Waals footprint, and if it's volatile by at most its binding. Any attraction in DFT's layers is left out, unless single atoms gather into islands. A gas with a calculated vapour pressure counts as volatile above 1e-4 Pa, a sharp switch that can itself start or stop the growth. Only this cycle's own layers lend their curves, so another cycle on this face may crowd the same fragment differently. A molecule that may lie on top of the layer takes almost no room, so one that evaporates slowly can pile up past a layer. A metal complex's saddle is raised as its reactants are, and any other by the mean of its two sides. There are no hydrogen bonds between unlike species, so NH3 and H2O are hindered too much. In 5678 of our rev-vdW-DF2 calculations of a fragment or a saddle in a layer of another, made after this rule was chosen, the mean rise was 0.52 eV, and 0.80 eV by this rule, whose mean error was 0.50 eV (77% of the rises' mean size). 40% of those layers were of O, CO, Cl or F, and 75% on pure metals. A full layer can jam, since a step's products need their whole size in it, which can give a false lack of growth. Growth can be very sensitive to those sizes: making one residue 7% smaller cut one cycle's a hundredfold, and giving fragments that differ only in H their own sizes, in place of one, moved some onsets by over 200 K, in several functionals alike. The model also assumes that H crowds only H, that bare metal atoms crowd only each other, that a co-reactant's own O, N, halogen, Si, B, Al or Zn species crowd only each other (but for O beside a halide or oxide precursor), and that all the rest crowd each other. In DFT's layers those groups do crowd each other. The assumption stands in for a real layer's defects and for reactions on top of it, so the groups' amounts can add up to more than a real face holds. One further run has a single group. Where a layer was calculated in two cells, and its lone fragment binds more strongly in the wider one than in the narrower, that gain is left out, as is any smaller repulsion."}, "checks_against_measurements": ["This model missed our pass mark against published processes (70% of each outcome right, and temperatures within 50 K, better than guessing their median and 75% in order). So did an earlier version, whose cases guided its changes. It ran at its own doses, on flat faces, and is fitted to no case, but wasn't built blind to any. Growth counted, self-limited or not, at any temperature that the paper tried, unless one foreign solid stayed favoured. The figures are rev-vdW-DF2's. Its new cases are too few for a pass. Of 6 processes that grew the metal, it grew it in 3, but all of those are just old cases with one more dose. In 6 that grew an oxide or a nitride, it grew no metal, but nothing else either. For 7 precursors, its temperatures of decomposition were a mean 219 K from the published ones (42% of the absolute temperature; +162 K with its sign), or 120 K (23%; +40 K) if their carbon can become graphite, against 85 K for guessing their median. Many of the published ones are only upper bounds, and one is disputed. On the old cases, which are no test of the changes, it grew the metal in 19 of the 24 that did (RPBE in 4, and rev-vdW-DF2 in 2 if every adsorbate crowds every other), and wrongly in 3 of the 11 that didn't. It was off by 78 K (16%; +58 K) in 18 lowest reported temperatures of growth, against 47 K for guessing, and by 267 K (50%; +255 K) in 8 of decomposition, or 126 K (24%; +37 K) with graphite, against 86 K. Temperatures outside 50 to 650 °C count as those ends, and without graphite 9 of the 15 precursors didn't decompose below 650 °C. Most of the processes that grew the metal burn the ligands of Ru, Rh or Ir, and none confirms the model's growth from a chloride, or of a silicide or an aluminide.", "The model also missed our pass mark on published processes for Co, Cu, Ni, Pt, W and four nitrides, with no silicide or aluminide among them. They were listed beforehand, but the model was then changed after runs on closely related cycles, and a few weren't calculated. In rev-vdW-DF2 it grew the metal in 13 of 15 that did (7 if every adsorbate crowds every other, and 4 in RPBE), though two of those were only a Cu precursor's own decomposition. The count stayed at 13 until more of nitrogen's steps were added, which made it 14, but that came after these results had been seen, so the gain is no test. It grew the metal in just 2 of 12 more that had been set aside as poorer tests. It grew a conducting nitride in 2 of 10 that did, and only from 450 °C. Of 28 that gave an oxide, another nitride or nothing, it wrongly grew the conductor in 11 (4 with that crowding), and nothing in 14. With O₂ or O₃ as the only co-reactant, all 12 processes of Co, Cu, Ni and W really gave oxides, but it gave the metal in 7. It was off by a mean 122 K (23% of the absolute temperature; +89 K with its sign) in 11 lowest reported temperatures of growth, most of all on the nitrides, against 79 K for guessing their median. In 11 temperatures of decomposition, many only bounds and none on Cu or Ni, it was off by 264 K (51%; +264 K), or 135 K (26%; +84 K) with graphite, against 66 K. Those figures count as 650 °C the 2 that didn't grow below that, and the 7 that didn't decompose (1 with graphite).", "Against the tabulated enthalpies of 26 whole reactions of 12 precursors (halides, carbonyls and RuO₄), for each molecule of precursor, the mean absolute error was 1.57 eV (47% of the mean size) in rev-vdW-DF2, 1.59 (47%) in r²SCAN+rVV10, 1.94 (57%) in optB88-vdW and 1.76 (52%) in RPBE. Every one was too far uphill in every method, so the methods' spread doesn't show this error. VASP repeated three of them in all but RPBE, and was a further 0.05 to 0.36 eV uphill (2% to 13% of the error). In rev-vdW-DF2, 93 differences between them of over 0.3 eV (5.1 on average) were 15% off, and 95% had the right sign. So rev-vdW-DF2 missed our pass mark (0.5 eV and 15%). For 3 that burn two precursors' ligands, the mean absolute error was 5.53 eV (8.9% of the mean size) in rev-vdW-DF2, 4.46 (7.1%) in r²SCAN+rVV10, 5.67 (9.1%) in optB88-vdW and 4.88 (7.8%) in RPBE. So rev-vdW-DF2 missed our pass mark (the same).", "Against 15 barriers of small molecules on Ru, Rh, Ir and NiAl, derived from measurements (three are those of functionals that match molecular beams, one of them RPBE), the mean absolute error was 0.41 eV (46% of the mean size) in rev-vdW-DF2, 0.50 (55%) in r²SCAN+rVV10, 0.35 (39%) in optB88-vdW and 0.16 (18%) in RPBE. On average rev-vdW-DF2 put the 7 from the gas 0.56 eV (77%) too low, the 5 splittings on the surface 0.29 eV (31%) too low and the 3 recombinations 0.28 eV (22%) too high. In rev-vdW-DF2, 29 differences between them of over 0.2 eV (0.87 on average) were 58% off, and 86% had the right sign. So rev-vdW-DF2 missed our pass mark (0.2 eV and 25%, with differences under 50% off and 85% right in sign). RPBE met it. Trends between faces are barely tested. No measured case had a halogen, a precursor or a large ligand, or was on Mo or a silicide.", "Against 9 binding energies of H, O and small molecules on Ru, Rh and Ir, derived from measurements, the mean absolute error was 0.33 eV (29% of the mean size) in rev-vdW-DF2, 0.49 (43%) in r²SCAN+rVV10, 0.33 (29%) in optB88-vdW and 0.29 (25%) in RPBE. In rev-vdW-DF2, all of them were too strong. RPBE's error is mostly that of NH₃ and two alkanes, which it binds too weakly or not at all. In rev-vdW-DF2, 7 differences between them of over 0.2 eV (0.61 on average) were 25% off, and 100% had the right sign. So rev-vdW-DF2 missed our pass mark (0.2 eV and 25%, with differences under 50% off and 85% right in sign). Trends between faces are barely tested. No measured case had a halogen, a precursor or a large ligand, or was on Mo or a compound."], "this_network": {"fragments": 72, "steps": {"with a saddle": 101, "with an estimated top": 1, "dropped, since a fragment of theirs falls apart by itself": 1}, "layers": 12}, "how_steps_are_given": "Each functional's list is the reaction energy and the barrier (electronic, in eV), and log10 of the rate constant per second at 200, 300 and 400 °C. All are for the bare face, and count from reactants that lie apart, so crowding changes them. A rate is the constant times each reactant's coverage, and a landing's is for one site at its dose's pressure. The bonds and the prefactor are rev-vdW-DF2's, and the prefactor goes with the electronic barrier at 300 °C. The lists of fastest steps rank only scissions, chosen transfers and desorption, and not additions or most other reverse steps, which may be faster.", "cycle": {"simulation": "rev-vdW-DF2's at 625 °C", "outcome": "self-limited growth, with solid C favoured", "its last cycle's balance for each Cu atom, to two figures, without traces but with side reactions, which an endless supply of gas can make huge": "Cu(hfac)2(g) + 8.1 HCHO(g) → Cu(s) + 3 C2H2(g) + 12 CO(g) + 0.14 H2(g) + 12 HF(g)", "route": "One closed route along that cycle's net flows, for one unit of Cu. Others run beside it, so its net reaction needn't be the balance.", "net": {"reaction": "Cu(hfac)2(g) + 8 HCHO(g) → Cu(s) + 3 C2H2(g) + 12 CO(g) + 12 HF(g)", "electronic energy, and free energy at 200, 300 and 400 °C with each gas at 1 bar, in eV": {"rev-vdW-DF2": [7.29, -6.93, -9.68, -12.42], "r²SCAN+rVV10": [8.78, -5.44, -8.18, -10.93], "optB88-vdW": [6.83, -7.39, -10.14, -12.88], "RPBE": [3.63, -10.59, -13.33, -16.08]}, "agreement": "The functionals agree on the sign at 300 °C, where they differ by up to 5.15 eV, or 50% of its mean size.", "by_other_methods": {"about": "Enthalpy at 298 K, partly from measurement. The gases and the solid's free atoms are in each method, in Gaussians, with rev-vdW-DF2's vibrations. The atoms condense by their elements' measured enthalpies of sublimation (CRC Handbook, 2000), and a compound forms from its elements in rev-vdW-DF2. It has no spin–orbit coupling, whose lowering of a heavy atom would put deposition further downhill. No rate or simulation uses it. Against the tabulated enthalpies of 12 reductions of gaseous halides and oxides by H₂, the mean absolute error was 0.46 eV (20% of the mean size) in ωB97M-V, 0.55 (23%) in ωB97M(2) and 0.35 (15%) in CCSD(T). So ωB97M-V missed our pass mark (0.5 eV and 15%). On the 26 reactions by which the slabs' methods were checked, the mean absolute error was 0.72 eV (21% of the mean size) in ωB97M-V, 0.85 (25%) in ωB97M(2) and 0.32 (9.4%) in CCSD(T). On the 3 that burn ligands, the mean absolute error was 1.68 eV (2.7% of the mean size) in ωB97M-V, 1.68 (2.7%) in ωB97M(2) and 0.32 (2.1%) in CCSD(T) (on the 1 that gave a value). No scored case had Rh or Ir.", "enthalpy_at_25_°C_eV": {"ωB97M-V": 2.36, "ωB97M(2)": 1.41}}}, "doses": [{"dose": "Cu(hfac)2", "sum": "Cu(hfac)2(g) → Cu(s) + 5/3 CF3C(O)CC(CF3)O* + 2/3 CCO* + 2 HF(g) + 1/6 C2*", "steps": [{"step": "Cu(hfac)2(g) → Cu(hfac)2*", "rev-vdW-DF2": [-1.65, 0.0, 3.6, 3.5, 3.5], "r²SCAN+rVV10": [-2.08, 0.0, 3.6, 3.5, 3.5], "optB88-vdW": [-2.04, 0.0, 3.6, 3.5, 3.5], "RPBE": [0.42, 0.42, -5.9, -4.9, -4.2]}, {"step": "Cu(hfac)2* → Cu(hfac)* + hfac*", "rev-vdW-DF2": [0.04, 0.1, 11.5, 11.7, 11.9], "r²SCAN+rVV10": [-0.01, 0.11, 11.4, 11.6, 11.8], "optB88-vdW": [0.16, 0.16, 11.6, 11.8, 11.9], "RPBE": [-0.17, 0.04, 12.1, 12.2, 12.3], "bonds_at_the_saddle": "Cu–O 2.46 Å", "log10_prefactor": 12.6}, {"step": "Cu(hfac)* → Cu* + hfac*", "rev-vdW-DF2": [0.62, 0.69, 5.7, 7.0, 7.9], "r²SCAN+rVV10": [0.56, 0.67, 5.9, 7.1, 8.0], "optB88-vdW": [0.59, 0.63, 6.4, 7.5, 8.3], "RPBE": [1.07, 1.07, 1.6, 3.6, 5.0], "bonds_at_the_saddle": "Cu–O 3.89 Å", "log10_prefactor": 13.0}, {"step": "hfac* → CF3C(O)CC(CF3)O* + H*", "times": "2", "rev-vdW-DF2": [0.37, 1.15, 1.7, 3.6, 4.9], "r²SCAN+rVV10": [0.22, 1.15, 1.8, 3.6, 4.9], "optB88-vdW": [0.46, 1.26, 0.6, 2.6, 4.1], "RPBE": [0.62, 1.3, 0.2, 2.3, 3.8], "bonds_at_the_saddle": "C–H 1.70 Å", "log10_prefactor": 13.7}, {"step": "CF3C(O)CC(CF3)O* → CF2C(O)CC(CF3)O* + F*", "times": "1/3", "rev-vdW-DF2": [0.59, 0.94, 3.6, 5.3, 6.5], "r²SCAN+rVV10": [0.36, 0.93, 3.6, 5.3, 6.5], "optB88-vdW": [0.58, 0.91, 3.9, 5.5, 6.7], "RPBE": [0.94, 1.16, 1.2, 3.3, 4.8], "bonds_at_the_saddle": "C–F 1.98 Å", "log10_prefactor": 13.5}, {"step": "CF2C(O)CC(CF3)O* → CF3C(O)CC(CF)O* + F*", "times": "1/3", "rev-vdW-DF2": [0.03, 0.8, 5.1, 6.5, 7.5], "r²SCAN+rVV10": [-0.21, 0.7, 6.1, 7.3, 8.2], "optB88-vdW": [0.0, 0.75, 5.6, 7.0, 7.9], "RPBE": [0.19, 0.92, 3.8, 5.4, 6.6], "bonds_at_the_saddle": "C–F 2.04 Å", "log10_prefactor": 13.5}, {"step": "CF3C(O)CC(CF)O* → CF2C(O)CC(CF)O* + F*", "times": "1/3", "rev-vdW-DF2": [0.55, 0.79, 4.9, 6.4, 7.4], "r²SCAN+rVV10": [0.44, 0.79, 5.0, 6.4, 7.4], "optB88-vdW": [0.51, 0.75, 5.4, 6.7, 7.7], "RPBE": [0.67, 0.93, 3.4, 5.1, 6.3], "bonds_at_the_saddle": "C–F 2.06 Å", "log10_prefactor": 13.3}, {"step": "CF2C(O)CC(CF)O* → CF2C(O)CCO* + CF*", "times": "1/3", "rev-vdW-DF2": [0.09, 0.93, 3.5, 5.2, 6.3], "r²SCAN+rVV10": [0.1, 0.83, 4.5, 6.0, 7.0], "optB88-vdW": [0.05, 0.95, 3.2, 4.9, 6.1], "RPBE": [-0.14, 1.17, 0.9, 3.0, 4.4], "bonds_at_the_saddle": "C–C 2.13 Å", "log10_prefactor": 13.3}, {"step": "CF2C(O)CCO* → CFC(O)CCO* + F*", "times": "1/3", "rev-vdW-DF2": [-0.16, 0.58, 7.0, 8.1, 8.8], "r²SCAN+rVV10": [-0.4, 0.51, 7.8, 8.8, 9.4], "optB88-vdW": [-0.17, 0.56, 7.3, 8.3, 9.0], "RPBE": [-0.02, 0.69, 5.9, 7.2, 8.1], "bonds_at_the_saddle": "C–F 2.15 Å", "log10_prefactor": 13.2}, {"step": "CFC(O)CCO* → CFCO* + CCO*", "times": "1/3", "rev-vdW-DF2": [0.15, 0.59, 7.2, 8.3, 9.0], "r²SCAN+rVV10": [-0.03, 0.57, 7.4, 8.4, 9.2], "optB88-vdW": [0.21, 0.58, 7.3, 8.3, 9.1], "RPBE": [0.16, 0.61, 7.0, 8.1, 8.9], "bonds_at_the_saddle": "C–C 2.25 Å", "log10_prefactor": 13.5}, {"step": "CFCO* → CCO* + F*", "times": "1/3", "rev-vdW-DF2": [-1.49, 0.33, 9.9, 10.5, 11.0], "r²SCAN+rVV10": [-1.73, 0.44, 8.7, 9.6, 10.2], "optB88-vdW": [-1.6, 0.22, 11.0, 11.5, 11.8], "RPBE": [-1.52, 0.25, 10.7, 11.2, 11.6], "bonds_at_the_saddle": "C–F 1.78 Å", "log10_prefactor": 13.4}, {"step": "CF* → C* + F*", "times": "1/3", "rev-vdW-DF2": [0.65, 1.73, -4.8, -1.6, 0.6], "r²SCAN+rVV10": [0.35, 1.66, -4.1, -1.0, 1.1], "optB88-vdW": [0.61, 1.7, -4.4, -1.3, 0.9], "RPBE": [0.87, 1.86, -6.2, -2.8, -0.4], "bonds_at_the_saddle": "C–F 2.08 Å", "log10_prefactor": 13.6}, {"step": "2 C* → C2*", "times": "1/6", "note": "Its top isn't a converged saddle, but is held where a learned potential's was.", "rev-vdW-DF2": [-3.13, 0.0, 13.0, 13.1, 13.1], "r²SCAN+rVV10": [-3.19, 0.0, 13.0, 13.1, 13.1], "optB88-vdW": [-3.19, 0.0, 13.0, 13.1, 13.1], "RPBE": [-3.19, 0.0, 13.0, 13.1, 13.1], "log10_prefactor": 13.1}, {"step": "F* + H* → HF*", "times": "2", "rev-vdW-DF2": [0.23, 1.08, 2.9, 4.8, 6.2], "r²SCAN+rVV10": [0.61, 1.38, -0.3, 2.2, 4.0], "optB88-vdW": [0.25, 1.1, 2.7, 4.7, 6.1], "RPBE": [-0.12, 0.96, 4.2, 5.9, 7.2], "bonds_at_the_saddle": "F–H 1.49 Å", "log10_prefactor": 14.4}, {"step": "HF* → HF(g)", "times": "2", "rev-vdW-DF2": [0.15, 0.15, 11.9, 12.1, 12.2], "r²SCAN+rVV10": [0.2, 0.2, 11.4, 11.6, 11.8], "optB88-vdW": [0.17, 0.17, 11.7, 11.9, 12.0], "RPBE": [0.02, 0.02, 13.0, 13.1, 13.1], "log10_prefactor": 13.4}, {"step": "Cu* → Cu(s)", "reaction_energy_eV": {"rev-vdW-DF2": -0.81, "r²SCAN+rVV10": -0.97, "optB88-vdW": -0.76, "RPBE": -0.7}}]}, {"dose": "HCHO", "sum": "5/3 CF3C(O)CC(CF3)O* + 8 HCHO(g) + 2/3 CCO* + 1/6 C2* → 3 C2H2(g) + 12 CO(g) + 10 HF(g)", "steps": [{"step": "CF3C(O)CC(CF3)O* → CF2C(O)CC(CF3)O* + F*", "times": "5/3", "values": "as above"}, {"step": "CF2C(O)CC(CF3)O* → CF3C(O)CC(CF)O* + F*", "times": "5/3", "values": "as above"}, {"step": "CF3C(O)CC(CF)O* → CF2C(O)CC(CF)O* + F*", "times": "5/3", "values": "as above"}, {"step": "CF2C(O)CC(CF)O* → CF2C(O)CCO* + CF*", "times": "5/3", "values": "as above"}, {"step": "CF2C(O)CCO* → CFC(O)CCO* + F*", "times": "5/3", "values": "as above"}, {"step": "CFC(O)CCO* → CFCO* + CCO*", "times": "5/3", "values": "as above"}, {"step": "CFCO* → CCO* + F*", "times": "5/3", "values": "as above"}, {"step": "HCHO(g) → HCHO*", "times": "8", "rev-vdW-DF2": [-0.29, 0.0, 4.1, 3.8, 3.6], "r²SCAN+rVV10": [-0.6, 0.0, 5.2, 5.1, 5.1], "optB88-vdW": [-0.3, 0.0, 4.1, 3.8, 3.6], "RPBE": [0.42, 0.42, -3.5, -2.5, -1.7]}, {"step": "CCO* → CO* + C*", "times": "4", "rev-vdW-DF2": [1.94, 2.43, -12.3, -7.8, -4.7], "r²SCAN+rVV10": [1.86, 2.45, -12.5, -8.0, -4.9], "optB88-vdW": [2.0, 2.46, -12.5, -8.1, -4.9], "RPBE": [2.12, 2.56, -13.6, -8.9, -5.7], "bonds_at_the_saddle": "C–C 2.06 Å", "log10_prefactor": 13.6}, {"step": "HCHO* → HCO* + H*", "times": "8", "rev-vdW-DF2": [0.26, 0.75, 6.8, 7.9, 8.7], "r²SCAN+rVV10": [0.2, 0.76, 6.7, 7.8, 8.7], "optB88-vdW": [0.29, 0.81, 6.1, 7.4, 8.3], "RPBE": [0.2, 0.72, 7.1, 8.2, 9.0], "bonds_at_the_saddle": "C–H 1.57 Å", "log10_prefactor": 14.5}, {"step": "HCO* → CO* + H*", "times": "8", "rev-vdW-DF2": [-0.88, 0.21, 12.5, 12.7, 12.9], "r²SCAN+rVV10": [-0.99, 0.19, 12.8, 12.9, 13.1], "optB88-vdW": [-0.81, 0.29, 11.6, 12.0, 12.3], "RPBE": [-0.91, 0.2, 12.7, 12.9, 13.0], "bonds_at_the_saddle": "C–H 1.45 Å", "log10_prefactor": 14.6}, {"step": "CF* → C* + F*", "times": "5/3", "values": "as above"}, {"step": "CO* → CO(g)", "times": "12", "rev-vdW-DF2": [0.93, 0.93, 6.4, 7.9, 9.0], "r²SCAN+rVV10": [1.14, 1.14, 4.1, 6.1, 7.4], "optB88-vdW": [0.86, 0.86, 7.1, 8.5, 9.5], "RPBE": [0.47, 0.47, 11.2, 11.9, 12.4], "log10_prefactor": 16.1}, {"step": "2 C* → C2*", "times": "17/6", "values": "as above"}, {"step": "C2* + H* → CHC*", "times": "3", "rev-vdW-DF2": [-0.56, 0.89, 4.3, 5.9, 7.0], "r²SCAN+rVV10": [-0.42, 0.98, 3.3, 5.0, 6.3], "optB88-vdW": [-0.57, 0.93, 3.8, 5.5, 6.7], "RPBE": [-0.62, 0.89, 4.2, 5.8, 7.0], "bonds_at_the_saddle": "C–H 1.54 Å", "log10_prefactor": 13.7}, {"step": "CHC* + H* → C2H2*", "times": "3", "rev-vdW-DF2": [-0.64, 1.05, 2.6, 4.5, 5.8], "r²SCAN+rVV10": [-0.53, 1.17, 1.2, 3.4, 4.9], "optB88-vdW": [-0.65, 1.08, 2.2, 4.1, 5.5], "RPBE": [-0.69, 1.06, 2.5, 4.4, 5.7], "bonds_at_the_saddle": "C–H 1.59 Å", "log10_prefactor": 13.7}, {"step": "C2H2* → C2H2(g)", "times": "3", "rev-vdW-DF2": [1.47, 1.47, 1.5, 4.2, 6.0], "r²SCAN+rVV10": [1.9, 1.9, -3.1, 0.4, 2.8], "optB88-vdW": [1.34, 1.34, 2.9, 5.3, 7.0], "RPBE": [0.75, 0.75, 9.2, 10.5, 11.4], "log10_prefactor": 17.1}, {"step": "F* + H* → HF*", "times": "10", "values": "as above"}, {"step": "HF* → HF(g)", "times": "10", "values": "as above"}]}]}, "competing_reactions": {"fastest_steps_of_each_reactant_and_ligand": {"Cu(hfac)2*": [{"step": "Cu(hfac)2* → Cu(hfac)* + hfac*", "values": "as above"}, {"step": "Cu(hfac)2* + H* → Cu(hfac)* + Hhfac*", "rev-vdW-DF2": [0.15, 5.1, 6.6, 7.7], "r²SCAN+rVV10": [0.53, 1.07, 2.7, 4.6, 6.0], "optB88-vdW": [0.25, 0.87, 4.8, 6.3, 7.4], "RPBE": [-0.54, 0.67, 6.9, 8.1, 8.9], "bonds_at_the_saddle": "Cu–O 2.40 Å, O–H 1.35 Å", "log10_prefactor": 14.0}, {"step": "Cu(hfac)2* → Cu(CF3C(O)CC(CF3)O)(hfac)* + H*", "rev-vdW-DF2": [0.36, 1.22, 1.7, 3.6, 5.0], "r²SCAN+rVV10": [0.08, 1.09, 3.0, 4.7, 5.9], "optB88-vdW": [0.46, 1.32, 0.6, 2.7, 4.2], "RPBE": [0.94, 1.64, -2.8, -0.1, 1.8], "bonds_at_the_saddle": "C–H 1.66 Å", "log10_prefactor": 14.3}, {"step": "Cu(hfac)2* → Cu(hfac)2(g)", "rev-vdW-DF2": [1.65, 1.65, 0.3, 3.3, 5.3], "r²SCAN+rVV10": [2.08, 2.08, -4.2, -0.5, 2.1], "optB88-vdW": [2.04, 2.04, -3.8, -0.1, 2.4], "RPBE": [-0.42, 0.0, 13.0, 13.1, 13.1], "log10_prefactor": 17.8}], "HCHO*": [{"step": "HCHO* → HCHO(g)", "rev-vdW-DF2": [0.29, 0.29, 13.0, 13.1, 13.1], "r²SCAN+rVV10": [0.6, 0.6, 10.8, 11.7, 12.4], "optB88-vdW": [0.3, 0.3, 13.0, 13.1, 13.1], "RPBE": [-0.42, 0.0, 13.0, 13.1, 13.1], "log10_prefactor": 15.7}, {"step": "HCHO* → HCO* + H*", "values": "as above"}, {"step": "HCHO* → CH2* + O*", "rev-vdW-DF2": [0.45, 1.27, -0.3, 1.9, 3.5], "r²SCAN+rVV10": [0.2, 1.19, 0.5, 2.6, 4.1], "optB88-vdW": [0.48, 1.29, -0.5, 1.8, 3.4], "RPBE": [0.58, 1.37, -1.4, 1.0, 2.7], "bonds_at_the_saddle": "C–O 2.01 Å", "log10_prefactor": 13.1}], "hfac*": [{"step": "hfac* → CF2C(O)CHC(CF3)O* + F*", "rev-vdW-DF2": [0.14, 0.92, 3.3, 4.9, 6.0], "r²SCAN+rVV10": [-0.16, 0.85, 4.0, 5.5, 6.5], "optB88-vdW": [0.12, 0.87, 3.8, 5.3, 6.4], "RPBE": [0.69, 1.33, -1.2, 1.2, 2.9], "bonds_at_the_saddle": "C–F 1.93 Å", "log10_prefactor": 13.0}, {"step": "hfac* → CF3C(O)CC(CF3)O* + H*", "values": "as above"}]}, "the_precursor_alone": {"about": "One dose and purge of the precursor on the clean face at 400 °C, in rev-vdW-DF2's simulation.", "gases_given_off_less_taken_up_per_nm2": {"Cu(hfac)2(g)": -2.0, "HF(g)": 1.2, "Hhfac(g)": 1.1, "C2H2(g)": 0.13, "H2(g)": 0.056, "C2H4(g)": 0.018}, "left_on_each_nm2": {"CF3C(O)CC(CF3)O*": 2.5, "F*": 0.67, "CCO*": 0.62}, "one_of_its_routes": "Cu(hfac)2(g) → Cu(s) + Hhfac(g) + CF3C(O)CC(CF3)O*", "steps": [{"step": "Cu(hfac)2(g) → Cu(hfac)2*", "values": "as above"}, {"step": "Cu(hfac)2* → Cu(hfac)* + hfac*", "values": "as above"}, {"step": "Cu(hfac)* → Cu* + hfac*", "values": "as above"}, {"step": "hfac* → CF3C(O)CC(CF3)O* + H*", "values": "as above"}, {"step": "hfac* + H* → Hhfac*", "rev-vdW-DF2": [0.1, 0.88, 4.4, 6.0, 7.1], "r²SCAN+rVV10": [0.54, 1.17, 1.4, 3.5, 5.0], "optB88-vdW": [0.1, 0.91, 4.1, 5.8, 6.9], "RPBE": [-0.38, 0.68, 6.5, 7.8, 8.6], "bonds_at_the_saddle": "O–H 1.37 Å", "log10_prefactor": 13.7}, {"step": "Hhfac* → Hhfac(g)", "rev-vdW-DF2": [0.47, 0.47, 12.9, 13.1, 13.1], "r²SCAN+rVV10": [0.67, 0.67, 10.7, 11.8, 12.5], "optB88-vdW": [0.66, 0.66, 10.8, 11.9, 12.6], "RPBE": [-0.35, 0.0, 13.0, 13.1, 13.1], "log10_prefactor": 17.2}, {"step": "Cu* → Cu(s)", "values": "as above"}]}, "by_thermodynamics": {"about": "Each reactant's most favourable overall reaction by itself or with the film, whatever its rate, among the calculated solids and this network's gases, by rev-vdW-DF2's free energy at 300 °C.", "Cu(hfac)2": {"reaction": "4 Cu(s) + Cu(hfac)2(g) → 5 CuF2(s) + 8 C(s) + 2 CO2(g) + 2 HF(g)", "electronic energy, and free energy at 200, 300 and 400 °C with each gas at 1 bar, in eV": {"rev-vdW-DF2": [-5.39, -7.35, -7.71, -8.06], "r²SCAN+rVV10": [-7.94, -9.89, -10.25, -10.61], "optB88-vdW": [-6.79, -8.75, -9.11, -9.46], "RPBE": [-3.96, -5.91, -6.27, -6.63]}, "agreement": "The functionals agree on the sign at 300 °C, where they differ by up to 3.98 eV, or 48% of its mean size."}, "HCHO": {"reaction": "HCHO(g) → 1/2 CO2(g) + 1/2 CH4(g)", "electronic energy, and free energy at 200, 300 and 400 °C with each gas at 1 bar, in eV": {"rev-vdW-DF2": [-1.35, -1.21, -1.19, -1.17], "r²SCAN+rVV10": [-1.45, -1.31, -1.29, -1.28], "optB88-vdW": [-1.33, -1.19, -1.17, -1.15], "RPBE": [-1.36, -1.22, -1.21, -1.19]}, "agreement": "The functionals agree on the sign at 300 °C, where they differ by up to 0.12 eV, or 10% of its mean size."}}, "decomposition_in_the_gas": {"method": "Single points in Gaussian bases in our DFT code, on PBE0-D3(BJ) structures, for the single steps that a search with the learned potential OrbMol-v2 found likeliest. Saddles have transition-state theory's rates, and bonds that break without one a ceiling, from rejoining at every collision. The rates are for 10 Pa of the vapour in 100 Pa of N2, and are forward ones alone, so less is lost where the products rejoin. Surfaces, chains and routes of several steps aren't counted, and can be far faster. Against 5 measured rates of silanes' and aluminium alkyls' eliminations at high pressure, the rates were off by a mean factor of 18.1 in ωB97M-V, 19.8 in PBE0-D3(BJ) and 86.0 in r²SCAN-D4. As free-energy barriers, in ωB97M-V, 8 differences between them of over 0.2 eV (0.68 on average) were 29% off, and 100% had the right sign. So ωB97M-V missed our pass mark (tenfold, with differences under 50% off and 85% right in sign). No transition metal's rate was checked, nor the slowing at low pressure. These rates aren't in the simulation.", "Cu(hfac)2": {"fastest_at_400_°C": "Cu(hfac)2 → Cu(hfac) + hfac", "log10 of a ceiling on the calculated channels' forward rate per second at 200, 300 and 400 °C": {"ωB97M-V": [-12.0, -6.1, -2.0], "PBE0-D3(BJ)": [-12.3, -6.5, -2.4], "r²SCAN-D4": [-9.9, -5.6, -2.3], "ωB97M(2)": [-8.6, -3.4, 0.3]}}, "HCHO": {"fastest_at_400_°C": "HCHO → CO + H2", "log10 of the calculated channels' forward rate per second at 200, 300 and 400 °C": {"ωB97M-V": [-27.2, -20.6, -16.0], "PBE0-D3(BJ)": [-26.6, -20.1, -15.5], "r²SCAN-D4": [-25.1, -18.9, -14.5], "ωB97M(2)": [-28.1, -21.3, -16.5], "CCSD(T)": [-27.1, -20.5, -15.9]}}}}, "simulated_growth": {"about": "Simulated every 25 °C. Growth is the metal's atoms a nm² in the last cycle, and counts from 0.15. It's unlimited, as in chemical vapour deposition, if it's over 30 or if a dose of the precursor by itself still deposits over a quarter as much after 200 to 1,900 s of it, on the shared steps, which lack any traps or routes that this cycle's add. That deposit may then still be changing, by tenfold or more. What one reactant deposits otherwise is named at about that share, and etching is a net loss of the metal. Such rates assume an endless supply of gas. Self-limited growth needn't be saturated, since the cycle may clear the residues that stop a reactant by itself. A window is where growth is self-limited, the metal's share of the deposit is within 9 at.% of the film's, the precursor doesn't go on depositing with its residues, and no foreign solid is named. One is named only if it's favoured at the end of every dose (in unlimited growth, of the precursor's), among the elements and the incomplete set of compounds, nearly all binary, that were calculated. The face also has to hold over one atom a nm² of each of its foreign elements, even if only in whole ligands, so a solid may be favoured within a window too. Of several, the one that gains most for each of its atoms is named, though another may be more stable. Where the cycles swing, and no solid passes that test in all of them, one that passes it in over half of them is named. Wherever growth passed those tests as self-limited, up to five cycles were also run with the precursor's dose 100 times as long, and likewise with that of any co-reactant with Al or Zn. The precursor's part of a deposit is its metal, and that co-reactant's is all the rest. Unless that part was then under 4.5 atoms a nm², or under 7.5 times the usual growth, whole runs followed with the dose 10 and 100 times as long, and one that swings gives its mean. A rise from one length to the next is steep if each usual dose's length adds over 0.15 atoms a nm², and over a quarter of the usual growth. Growth doesn't count as self-limited where that part passes 45 atoms a nm² (80 for the precursor on a metal, with a co-reactant of Si or B, or with one of Al or Zn where the precursor alone deposits under 0.15) with or after a steep rise, even if it then levels off. Where the hundredfold dose gave under 45, but over 13.5 and over 22.5 times the usual growth, a dose 1,000 times as long was run too, which counts only if its own rise is steep. All those runs start from the clean face, which a longer dose can poison sooner, so a rise can be missed. The amounts are given up to 400 °C, and not for the further runs. All four functionals put every checked deposition from a halide, a carbonyl or RuO4 too far uphill, by about half of its enthalpy's mean size, so a lack of growth, or etching, may be false even where they agree.", "doubt": "As the precursor lands, a ligand already lets go of much of its hold on the metal, so its binding includes that, and its first barriers aren't those of the whole molecule. Whether a search finds such a form is partly chance, and can make similar precursors' binding differ by over 2 eV. The precursor's carbon has no sink in the model's main runs, so any that stays shuts the face, and limits the growth by assumption. A lack of deposition by the precursor alone, or a window's upper end, is therefore no sign that it's stable. In the other limit, if its carbon can also become graphite with no barrier, which may be too easy, the precursor alone still stops up to 650 °C in rev-vdW-DF2. Other residues, or fragments that don't reach bare C, can still shut the face, so that is no sign of stability either.", "rev-vdW-DF2": {"outcomes": {"50 to 75 °C": "no growth of Cu", "100 to 600 °C": "no growth of Cu, with solid C favoured", "625 to 650 °C": "self-limited growth, with solid C favoured"}, "°C": [100, 150, 200, 250, 300, 350, 400], "Cu in a cycle": [0, 0, 0.011, 0, 0, 0, 0], "Cu from the precursor alone, with no sink for its carbon": [0, 0, 0, 0, 0, 0, 0], "Cu from the precursor alone, if its residues can form solids, and its carbon graphite, with no barrier": [0, 0, 0, 0, 0, 0, 0], "where_the_layer_swings_from_cycle_to_cycle_so_that_the_last_ones'_mean_is_given": "500 and 650 °C", "C left in broken ligands by its first dose": [3.1, 10, 14, 14, 14, 14, 14], "at_400_°C_where_the_cycles_give_no_growth": {"left_on_each_nm2": {"CCO*": 4.1, "CF3C(O)CC(CF3)O*": 1.3, "C2*": 0.88, "F*": 0.18}, "most_limiting_step": "The face is still slowly filling with C and O, of which the doses remove less than they bring."}}, "r²SCAN+rVV10": {"outcomes": {"50 to 100 °C": "no growth of Cu", "125 to 400 °C": "no growth of Cu, with solid C favoured", "425 to 450 °C": "self-limited growth, with solid C favoured", "475 to 650 °C": "self-limited growth"}, "°C": [100, 150, 200, 250, 300, 350, 400], "Cu in a cycle": [0, 0, 0.016, 0, 0, 0.02, 0.11], "Cu from the precursor alone, with no sink for its carbon": [0, 0, 0, 0, 0, 0, 0], "Cu from the precursor alone, if its residues can form solids, and its carbon graphite, with no barrier": [0, 0, 0, 0, 0, 0, 0], "C left in broken ligands by its first dose": [3.9, 11, 14, 14, 12, 11, 10], "at_400_°C_where_the_cycles_give_no_growth": {"left_on_each_nm2": {"CCO*": 9.3}, "most_limiting_step": "CHCO* → CO* + CH*, in the dose and purge of HCHO. Its barrier on the bare face is 1.29 eV. Made ten times faster both ways, it raises the growth a few cycles later from 0.11 to 1, the most of 45 tried that pile up no residue. Over the last 20 of 200 more cycles the mean growth is 1 with that haste, and 0.11 without."}}, "optB88-vdW": {"outcomes": {"50 to 100 °C": "no growth of Cu", "125 to 625 °C": "no growth of Cu, with solid C favoured", "650 °C": "self-limited growth, with solid C favoured"}, "°C": [100, 150, 200, 250, 300, 350, 400], "Cu in a cycle": [0, 0, 0, 0, 0, 0, 0], "Cu from the precursor alone, with no sink for its carbon": [0, 0, 0, 0, 0, 0, 0], "Cu from the precursor alone, if its residues can form solids, and its carbon graphite, with no barrier": [0, 0, 0, 0, 0, 0, 0], "still_changing_in_the_last_cycle": "525 °C", "where_the_layer_swings_from_cycle_to_cycle_so_that_the_last_ones'_mean_is_given": "550 to 650 °C", "C left in broken ligands by its first dose": [0.4, 4.8, 12, 14, 14, 14, 13], "at_400_°C_where_the_cycles_give_no_growth": {"left_on_each_nm2": {"CF3C(O)CC(CF3)O*": 2.2, "CCO*": 1.6, "F*": 0.31, "C2*": 0.2}, "most_limiting_step": "The face is still slowly filling with C and O, of which the doses remove less than they bring."}}, "RPBE": {"outcomes": {"50 to 650 °C": "no growth of Cu"}, "°C": [100, 150, 200, 250, 300, 350, 400], "Cu in a cycle": [0, 0, 0, 0, 0, 0, 0], "Cu from the precursor alone, with no sink for its carbon": [0, 0, 0, 0, 0, 0, 0], "Cu from the precursor alone, if its residues can form solids, and its carbon graphite, with no barrier": [0, 0, 0, 0, 0, 0, 0], "C left in broken ligands by its first dose": [0, 0, 0, 0, 0, 0, 0], "at_400_°C_where_the_cycles_give_no_growth": {"left_on_each_nm2": {}, "most_limiting_step": "hfac* → CF3C(O)CC(CF3)O* + H*, in the dose and purge of Cu(hfac)2. Its barrier on the bare face is 1.30 eV. Made ten times faster both ways, it raises the growth a few cycles later from 4.6e-05 to 0.00019, the most of 14 tried that pile up no residue. Over the last 20 of 200 more cycles the mean growth is 0.00014 with that haste, and 4.5e-05 without."}}, "rev-vdW-DF2, if every adsorbate crowds every other": {"50 to 75 °C": "no growth of Cu", "100 to 650 °C": "no growth of Cu, with solid C favoured"}}, "one_simulated_cycle": {"about": "Cycle 100 of rev-vdW-DF2's simulation at 625 °C, on each nm². Only the largest amounts are given.", "doses": [{"dose": "Cu(hfac)2", "gases_given_off_less_taken_up": {"HF(g)": 0.35, "Cu(hfac)2(g)": -0.17, "CO(g)": 0.15}, "left_after_its_purge": {"C2*": 6.1, "F*": 0.91, "CCO*": 0.65, "CF3C(O)CC(CF3)O*": 0.14}}, {"dose": "HCHO", "gases_given_off_less_taken_up": {"CO(g)": 2.0, "HF(g)": 1.7, "HCHO(g)": -1.4, "C2H2(g)": 0.52, "H2(g)": 0.025}, "left_after_its_purge": {"C2*": 5.9, "CCO*": 0.37}}]}, "simulated_window_up_to_400_°C": {"rev-vdW-DF2": "none", "r²SCAN+rVV10": "none", "optB88-vdW": "none", "RPBE": "none", "agreement": "No functional has one.", "rev-vdW-DF2, if every adsorbate crowds every other": "none"}}